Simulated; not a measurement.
{"formula": "Ca5Si7", "space_group": "P-62m", "property": "electric field gradients and quadrupole couplings", "method": {"name": "r²SCAN", "program": "dft", "known_error": "In our tests on 74 crystals, 83 quadrupole couplings of various elements lay typically 10% from the measured ones, and within 25% four times in five, though small ones can be far off."}, "notes": ["The gradients are for atoms at rest. Vzz is the tensor's principal value of largest size. A coupling is the size of eQVzz/h, for the isotope's tabulated quadrupole moment Q (Stone, IAEA, INDC(NDS)-0833, 2021). A site's number counts its element's sites in the structure's order."], "caution": "Some of these results are doubtful; see the notes after them.", "values": {"sites": {"Ca1": {"Vzz_1e21_V_per_m2": -1.23, "asymmetry": 0.0, "Vzz_axis": "along c", "isotope": "43Ca", "quadrupole_coupling_size_MHz": 1.21, "highest_NQR_line_MHz": 0.26}, "Ca2": {"Vzz_1e21_V_per_m2": -1.02, "asymmetry": 0.49, "Vzz_axis": "at right angles to c (towards a neighbouring Si)", "isotope": "43Ca", "quadrupole_coupling_size_MHz": 1.01, "highest_NQR_line_MHz": 0.211}, "Si1": {"Vzz_1e21_V_per_m2": -5.69, "asymmetry": 0.0}, "Si2": {"Vzz_1e21_V_per_m2": -2.88, "asymmetry": 0.39}, "Si3": {"Vzz_1e21_V_per_m2": 2.74, "asymmetry": 0.39}}}, "structure": {"cell": {"a": 8.84, "c": 3.973}, "sites": [["Ca", "2c", "1/3", "2/3", 0], ["Ca", "3g", 0.2536, 0, 0.5], ["Si", "1a", 0, 0, 0], ["Si", "3f", 0.7312, 0, 0], ["Si", "3g", 0.5824, 0, 0.5]], "relaxed_in": "r²SCAN", "starting_structure": "a calculated one, made by putting other elements into a structure from the Materials Project or the Crystallography Open Database and relaxing it with the learned potential PET-OMat"}, "ground_state": {"method": "r²SCAN", "program": "dft", "energy_above_hull_meV_per_atom": 27, "magnetic_order": "none"}, "notes_on_the_results": {"notes": ["At Si1, Si2 and Si3, a coarser mesh of k-points may change the gradient by up to a quarter, or by 0.04 × 10²¹ V/m² where it is small."]}, "run_times": {"this_property": ["r²SCAN single point with electric field gradients (12 atoms, 1,024 k-points): 13 s on 16 vCPUs (AMD EPYC).", "r²SCAN single point with electric field gradients (12 atoms, 468 k-points): 22 s on 4 vCPUs (AMD EPYC).", "Together these used 4.9 vCPU-minutes."]}}